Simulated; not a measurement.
{"formula": "Zr2CoGa3", "space_group": "Cm", "property": "magnetic ground state among collinear orders", "method": {"name": "r²SCAN", "program": "dft", "known_error": "On metals of V to Ni other than oxides and halides in our tests, it told rightly whether a magnet has a net moment or is an antiferromagnet in 82 of 96, made strong magnets' net moments 14% too large on average, and gave moments to 13 of 22 that have no magnetic order. Its competing phases and elements may have used any of our builds. Put on one zero, their energies agreed within 0.13 meV per atom in nine of ten, but about one magnetic run in fifty ended in another state."}, "notes": ["The moments are spins alone, and a site's is that within a sphere whose radius is about 0.4 of its atom's shortest bond.", "r²SCAN puts the magnetic metals Cr, Fe and Co too low in energy beside many of their compounds, so one that has been made can seem unstable, most of all where that element is among its competing phases.", "Plain r²SCAN's moments in the antiferromagnetic metals that we tested were about right where the measured ones are large, but 1 to 2 μB too high where those are about 2 μB or less. Plain r²SCAN also gives moments, small or large, to many metals that have no magnetic order."], "caution": "Some of these results are doubtful; see the notes after them.", "values": {"magnetic_order": "antiferromagnetic", "kind_of_order_is_decided_in_this_method": true, "net_moment_μB_per_formula_unit": 0.0, "site_moments_μB": {"Co": [1.31, -1.31]}, "list_of_orders": [{"order": "spins opposed in half of the Co–Co pairs at 4.13 Å, 3/4 at 5.31 Å, 1/4 at 5.37 Å, all at 6.54 Å and half at 7.36 Å", "energy_meV_per_magnetic_atom": -40}, {"order": "the ground state's order (spins opposed in all of the Co–Co pairs at 4.13 Å, half at 5.31 Å, half at 5.37 Å, all at 6.54 Å and all at 7.36 Å)", "energy_meV_per_magnetic_atom": -39}, {"order": "spins opposed in none of the Co–Co pairs at 4.13 Å, all at 5.31 Å, none at 5.37 Å, all at 6.54 Å and all at 7.36 Å", "energy_meV_per_magnetic_atom": -34}, {"order": "spins opposed in all of the Co–Co pairs at 4.13 Å, half at 5.31 Å, half at 5.37 Å, all at 6.54 Å and none at 7.36 Å", "energy_meV_per_magnetic_atom": -33}, {"order": "parallel spins (1.0 μB on Co)", "energy_meV_per_magnetic_atom": 0}]}, "structure": {"cell": {"a": 9.831, "b": 4.137, "c": 6.514, "beta": 131.06}, "sites": [["Zr", "2a", 0, 0, 0], ["Zr", "2a", 0.0829, 0, 0.5863], ["Co", "2a", 0.3759, 0, 0.5966], ["Ga", "2a", 0.3778, 0, 0.1887], ["Ga", "2a", 0.6932, 0, 0.9714], ["Ga", "2a", 0.7144, 0, 0.4246]], "relaxed_in": "r²SCAN", "starting_structure": "a calculated one from the Materials Project"}, "ground_state": {"method": "r²SCAN", "program": "dft", "energy_above_hull_meV_per_atom": 50}, "notes_on_the_results": {"notes": ["By their coarse meshes of k-points, the list's energies can be several meV off.", "Learned potentials relaxed some other structures of this formula and put them higher, and DFT didn't calculate them, so one may still be lower.", "Spins are opposed in all of the Co–Co pairs at 4.14 Å and in half at 5.33 Å. The spins form (011) layers 1.6 Å apart, two up and two down.", "This is the lowest state found from nine collinear starts. The list's distances and energies, per Co, are from rougher runs with fewer k-points, on the structure relaxed from parallel spins. With the two compared states relaxed and with the full k-points, this state lies 51 meV per Co below parallel spins. The order that is lowest in the list ends 1.4 meV per Co above this one. The list leaves out further states, from −13.3 up.", "By our own fit to the orders' energies, the couplings compete. So a non-collinear order, which this search leaves out, may be lower.", "In its magnetic order, a distortion shifts atoms by up to 0.01 Å, which is averaged out in the structure that is given."]}}